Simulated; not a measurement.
{"formula": "Ca2LaCBi", "space_group": "P4/mmm", "property": "Bader charges", "method": {"name": "r²SCAN+rVV10, with Bader's analysis of the density", "program": "our DFT code", "known_error": "In our tests on over 100 crystals, our DFT code's and VASP's mean charges of an element differed by 0.01 e in the median, and by about 0.3 e at most, in perchlorates, where our DFT code's match a calculation with all the electrons."}, "notes": ["A Bader charge is not an oxidation state: in a salt it's usually smaller, and in an alloy it also counts how the atoms share the space.", "Our own script averages the atoms' charges, and gives any maximum of the density on a bond between two like atoms of a non-metal or metalloid to those atoms.", "Electrons between the atoms, as in an electride, count as an atom's unless the density has a maximum there.", "The values leave out spin–orbit coupling."], "structure": {"cell": {"a": 5.049, "c": 5.109}, "sites": [["Ca", "2e", 0, 0.5, 0.5], ["La", "1a", 0, 0, 0], ["C", "1b", 0, 0, 0.5], ["Bi", "1c", 0.5, 0.5, 0]], "relaxed_in": "r²SCAN+rVV10", "starting_structure": "a calculated one from the Alexandria database"}, "values": {"mean_charges_e": {"Ca": 1.35, "La": 1.42, "C": -2.16, "Bi": -1.97}, "mean_basin_volumes_Å3": {"Ca": 15.0, "La": 24.6, "C": 22.3, "Bi": 53.5}}, "ground_state": {"method": "r²SCAN+rVV10", "program": "our DFT code", "energy_above_hull_meV_per_atom": 30, "magnetic_order": "none"}, "run_times": {"this_property": ["Our DFT code, r²SCAN+rVV10 single point with Bader charges (5 atoms, 686 k-points): 11 s on 4 vCPUs (AMD EPYC)."]}}